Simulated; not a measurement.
{"fragment": "IrCl3", "formula": "IrCl3", "face": "IrSi(011)", "about": "Part of a network of reactions for the thermal atomic layer deposition of IrSi on itself. The slab was cut from the crystal at rev-vdW-DF2's lattice (a = 5.556, b = 3.295, c = 6.265 Å), and is 7.4 Å thick, with its lowest 50% of atoms held and Si outermost. In rev-vdW-DF2 it had the lowest surface energy, by only 1 to 3%, of 38 endings of 9 low-index faces that aren't polar, each in its smallest cell, at chemical potentials midway between those of the film's equilibria with its two neighbouring solids. In rev-vdW-DF2's tests of this slab with Cl, CO and an adatom, a finer k-mesh than the energies' moved an energy of adsorption by up to 0.03 eV (1.6%), and more held layers by 0.07 eV (4.1%), where the percentages are of those energies' mean size.", "method": "Plane-wave PAW DFT. rev-vdW-DF2 made the structures and vibrations, from starts that learned potentials proposed, and r²SCAN+rVV10, optB88-vdW and RPBE are single points on those structures. optB88-vdW is close kin to rev-vdW-DF2, so their agreement shows little, and RPBE has no dispersion, so it binds large fragments too weakly. A star marks what is adsorbed. Each fragment is alone in its cell on a clean face, where a film that grows is crowded and rough. Energies are electronic, with no zero-point energy unless they say so. The slab is Ir48Si48, with its lowest 48 atoms held, in a cell of 1.57 nm² by 25 Å, with a dipole correction. Its k-mesh is 2×2 shifted for structures and 2×2 shifted for energies, which are extrapolated from a Gaussian smearing of 0.2 eV. Each energy had a search for lower electronic states. rev-vdW-DF2's also tested for a magnet, and the other methods have spin only where it found one. Free molecules and solids were relaxed in rev-vdW-DF2 too, in cells and meshes of their own, and each method has one cutoff for them and the slab. Atoms count as bonded within 1.22 times the sum of their covalent radii plus 0.1 Å, and hollows of different stacking aren't told apart. Wavenumbers are with the slab held still, so by the reduced mass the stretch of a bond to one of its atoms is too low, by up to about half where that atom is much the lighter.", "search": "The learned potential PET-MAD relaxed 112 starts, which were made by bringing the free molecule down onto the face, and as that could put its centre on the slab, 48 more that were docked. It then tried 64 changes to the lowest. Another learned potential relaxed 144 more starts. DFT relaxed 6 of the proposed structures.", "known_errors": ["Against 9 binding energies of H, O and small molecules on Ru, Rh and Ir, derived from measurements, the mean absolute error was 0.33 eV (29% of the mean size) in rev-vdW-DF2, 0.49 (43%) in r²SCAN+rVV10, 0.33 (29%) in optB88-vdW and 0.29 (25%) in RPBE. In rev-vdW-DF2, all of them were too strong. RPBE's error is mostly that of NH₃ and two alkanes, which it binds too weakly or not at all. In rev-vdW-DF2, 7 differences between them of over 0.2 eV (0.61 on average) were 25% off, and 100% had the right sign. So rev-vdW-DF2 missed our pass mark (0.2 eV and 25%, with differences under 50% off and 85% right in sign). Trends between faces are barely tested. No measured case had a halogen, a precursor or a large ligand, or was on Mo or a compound.", "In all 26 whole reactions that were checked against tabulated enthalpies (of metal halides, carbonyls and RuO₄), all four methods put the way from the gaseous precursor to the film too far uphill, by a mean 1.6 to 1.9 eV a molecule (47% to 57% of the mean size). Their spread doesn't show this error, and how it's shared among the steps is unknown.", "A random 75 early fragments were searched again, about three times as hard and from another seed. In rev-vdW-DF2 that found a state over 0.1 eV lower (3% of a mean formation energy) in 6 of them, by at most 0.8 eV. The larger ones among them had had about 50 to 65 starts on PET-MAD, where later ones have 112."], "first_starts_that_became_something_else_on_PET-MAD": {"IrCl2* + Cl*": 62, "IrCl* + 2 Cl*": 1}, "adsorption_energy_eV": {"reaction": "IrCl3(g) → IrCl3*", "unpaired_electrons_in_the_gas": 2, "rev-vdW-DF2": -4.75, "r²SCAN+rVV10": -4.98, "optB88-vdW": -4.71, "RPBE": -3.36, "range": "1.62 eV, 36% of their mean size (0.27 eV without RPBE)", "signs": "agree"}, "formation_energy_eV": {"reaction": "Ir(solid) + 3 HCl(g) → IrCl3* + 1.5 H2(g)", "rev-vdW-DF2": -1.44, "r²SCAN+rVV10": -1.67, "optB88-vdW": -1.65, "RPBE": -0.52, "range": "1.15 eV, 87% of their mean size (0.23 eV without RPBE)", "signs": "agree"}, "desorption": {"about": "Whole, by detailed balance with an ideal gas, assuming that every collision sticks with no barrier, on 15 sites a nm². It may react sooner. The adsorbate's atoms vibrate harmonically on a rigid slab, with imaginary modes and those under 50 cm⁻¹ raised to that, which understates the entropy of what is loosely bound.", "°C": [200, 300, 400], "rev-vdW-DF2_zero_point_change_on_adsorbing_eV": 0.02, "free_energy_of_adsorption_at_10_Pa_eV": {"rev-vdW-DF2": [-3.32, -3.03, -2.75], "r²SCAN+rVV10": [-3.55, -3.27, -2.99], "optB88-vdW": [-3.28, -2.99, -2.71], "RPBE": [-1.92, -1.64, -1.36]}, "log10_rate_constant_per_s": {"rev-vdW-DF2": [-31.7, -23.1, -17.0], "r²SCAN+rVV10": [-34.2, -25.1, -18.8], "optB88-vdW": [-31.3, -22.7, -16.7], "RPBE": [-16.8, -10.8, -6.6], "range": [17.4, 14.3, 12.2], "range_without_RPBE": [2.9, 2.4, 2.1]}}, "in_rev-vdW-DF2": {"bonded": "Ir to 2 Ir and 2 Si; Cl to 1 Si; Cl to 1 Ir", "bonds_to_the_slab_Å": {"Ir1–Si(s)": [2.25, 2.61], "Ir1–Ir(s)": [2.73, 2.74], "Cl2–Si(s)": [2.15], "Cl3–Ir(s)": [2.58]}, "own_bonds_Å": {"Ir1–Cl3": 2.36, "Ir1–Cl4": 2.27}, "bader_charge_e": -1.62, "bader_charges_e": {"Ir1": -0.17, "Cl2": -0.66, "Cl3": -0.38, "Cl4": -0.41}, "work_function_eV": {"clean": 4.95, "with_it": 5.33}, "d_band_centre_of_the_bonded_atoms_when_clean_eV": -2.11, "largest_move_of_a_slab_atom_Å": 0.33, "wavenumbers_cm-1": "47 61 79 82 92 112 122 139 169 284 289 339", "poses_and_their_eV_above_it_on_the_structures_mesh": [["Ir to 2 Ir and 2 Si; Cl to 1 Si; Cl to 1 Ir", 0.0], ["Ir to 2 Ir and 2 Si; Cl to 1 Ir; Cl to 1 Si", 0.0], ["Ir to 2 Ir and 2 Si; Cl to 1 Ir (×2)", 0.27], ["Ir to 1 Ir and 1 Si; Cl to 1 Ir; Cl to 1 Si", 0.45]], "structure_Å": "Ir1 0.00 0.00 1.62; Cl2 0.73 2.60 2.41; Cl3 -2.17 0.80 2.09; Cl4 1.87 -1.06 2.34; Ir(s) 0.96 -0.07 -0.93; Ir(s) -1.52 1.05 -0.40; Si(s) 0.49 2.20 0.31; Si(s) -0.89 -1.41 0.11"}, "doubts": ["Some of these results are doubtful; see the notes after them."], "notes_on_the_results": {"doubts": ["It is 0.27 eV higher in rev-vdW-DF2 in the lowest pose found with no bond past the usual limit.", "In DFT 2 of its 6 starts didn't stay whole, and the lowest of those became IrCl* + 2 Cl*, so this minimum may be a high and short-lived one, whose energy is no guide to how strongly the face binds it."]}, "run_times": ["a search for a fragment's poses with the learned potential PET-MAD (100 atoms): 922 s on 16 vCPUs (AMD EPYC).", "relaxations with a learned potential, and not DFT (100 atoms): 25 s on one shared H100.", "rev-vdW-DF2 relaxation of a slab, 7 runs (96 to 100 atoms): 55 to 510 s each on 16 vCPUs (AMD EPYC, Intel Xeon).", "rev-vdW-DF2 single point on a slab, with a search for lower electronic states, 3 runs (96 to 100 atoms): 29 to 387 s each on 16 vCPUs (AMD EPYC).", "r²SCAN+rVV10 single point on a slab, with a search for lower electronic states, 2 runs (96 to 100 atoms): 116 to 217 s each on 16 vCPUs (AMD EPYC, Intel Xeon).", "optB88-vdW single point on a slab, with a search for lower electronic states, 2 runs (96 to 100 atoms): 31 to 49 s each on 16 vCPUs (AMD EPYC).", "RPBE single point on a slab, with a search for lower electronic states, 2 runs (96 to 100 atoms): 21 to 31 s each on 16 vCPUs (AMD EPYC).", "rev-vdW-DF2 force constants of an adsorbate by finite differences in the DFT code (100 atoms): 488 s on 16 vCPUs (AMD EPYC)."]}